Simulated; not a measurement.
{"property": "adsorption energy", "adsorbate": "Si2Cl6", "adsorbate_name": "hexachlorodisilane", "adsorbate_formula": "Cl6Si2", "surface": "α-cristobalite SiO₂(101) with 4.9 single silanols per nm²", "series": ["Adsorption of Si2Cl6 on hydroxylated crystalline oxides, changing the oxide", "Adsorption of Si2Cl6 on hydroxylated SiO₂, changing its form and face", "Adsorption of Si2Cl6 on the metals, nitrides and oxides that meet in selective deposition, changing the surface", "Adsorption of Si2Cl6 on α-cristobalite SiO₂(101), changing how the surface is ended"], "definition": "The energy of the slab with one adsorbate, less those of the relaxed clean slab and the free adsorbate, so that a negative one means binding. It has no zero-point, thermal or spin–orbit term.", "method": "Plane-wave PAW DFT, with a dipole correction and Gaussian smearing of 0.01 eV, extrapolated to none. r²SCAN+rVV10 relaxed the slabs at a cutoff of 570 eV with the Γ point. rev-vdW-DF2, RPBE-D3, HSE06-D3 and ωB97M-V are self-consistent single points on those structures, at 510 eV (570 for ωB97M-V). D3 is the dftd3 library's, with zero damping for RPBE and Becke–Johnson damping for HSE06. The free adsorbate is in a box, at Γ. The DFT code's cutoffs are the middle of a smooth edge, and its single points have its search for lower electronic states. The slab's runs have no spin, and that with the adsorbate was tested for a magnetic state.", "slab": "The slab was cut from the bulk crystal, with two sheets of tetrahedra. Its lowest layers are held at the bulk's places, and their cut bonds are capped with H. Its top was annealed with the learned potential PET-MAD-S 1.6, and r²SCAN+rVV10 then chose among several forms. Its cell has 64 O, 32 Si and 16 H, and one adsorbate on one side, which is 0.61 per nm².", "search": "The learned potential PET-MAD with D3 and another learned potential proposed poses from 240 starts and 48 further moves. DFT took a few steps in 10 trials, and went on to relax 4. The search was for the whole molecule, and didn't look for its reactions, whose products may lie much lower. Starts were put in contact, so a barrier may lie between the gas and a structure here.", "known_errors": "Against 14 measured energies of small molecules on hydroxylated silica, r²SCAN+rVV10 failed our check. It missed them by 0.51 eV on average (95% of their mean), mostly binding too strongly, and changes between like cases by 0.30 eV (326%). The other methods' errors in the energies were 83% in rev-vdW-DF2, 78% in RPBE-D3, 101% in HSE06-D3 and 93% in ωB97M-V. All but one of those cases set a powder against the best site of a small patch of glass, which has deep hollows and strained Si. They leave out additions across a Si–O bond, by a rule made after the first results. On quartz, the one crystal, r²SCAN+rVV10's error was 5%. None of those adsorbates had Cl or Si. In 76 adsorptions of molecules on silicon and, less often, its oxide and nitride, mostly weak ones, the mean differences from our values corrected to CCSD(T) were 8% (0.05 eV) for r²SCAN+rVV10, 10% for rev-vdW-DF2, 12% for ωB97M-V, 15% for RPBE-D3 and 17% for HSE06-D3. In 70 random cases, two searches that were at least as thorough as this one differed by over 0.05 eV in five (by up to 1.2 eV, or about 50%), and in a sixth only one of them found a minimum with the molecule whole. So a lower structure is missed in a few per cent or more. In 25 cases, 1.3 to 2 times the area moved the energy by 0.02 eV on average (1%), and 0.19 at most. In 27 cases on nine crystalline faces, a slab half as thick again moved it by 0.01 eV on average (1%) and 0.08 at most, but on rutile TiO₂(110) the thickness moved it by up to 0.3 eV (12%).", "adsorption_energy_eV": {"r²SCAN+rVV10": -0.6, "rev-vdW-DF2": -0.48, "RPBE-D3": -0.48, "HSE06-D3": -0.68, "ωB97M-V": -0.66}, "agreement": "The 5 functionals agree on the sign. They span 0.20 eV, or 33% of r²SCAN+rVV10's value.", "log10_of_the_desorption_rate_per_s": {"about": "Only an estimate, which takes the binding energy for the barrier. Its prefactor of 1e16 per second is assumed, and could be off by two or three powers of ten. Each 0.1 eV of error in the energy is about another, and r²SCAN+rVV10 mostly binds too strongly, so the true rate is probably higher, and may lie outside the range. A reaction may come first.", "150 °C": {"r²SCAN+rVV10": 9, "range_over_the_functionals": [8, 10]}, "300 °C": {"r²SCAN+rVV10": 11, "range_over_the_functionals": [10, 12]}}, "in_r²SCAN+rVV10": {"geometry": {"about": "A bond here is a distance within 0.4 Å of the sum of two covalent radii, or 0.3 Å with H.", "binding": "No atom of it is within bonding distance of the surface, and it has no ordinary hydrogen bond.", "pair_that_comes_nearest_to_a_bond_ang": {"adsorbate Cl to surface H": 2.64}, "height_of_its_lowest_Cl_over_the_outermost_O_ang": 0.98, "its_most_changed_bonds_free_and_adsorbed_ang": {"Si–Si": [[2.327, 2.359]], "Si–Cl": [[2.033, 2.052], [2.033, 2.036], [2.034, 2.037], [2.033, 2.035]]}, "largest_move_in_the_slab_but_for_H_ang": {"O": 0.13}, "shortest_distance_to_its_periodic_images_ang": 8.83}, "parts_of_the_energy_eV": {"straining_the_slab": 0.02, "straining_the_adsorbate": 0.1, "joining_the_two_in_those_shapes": -0.72}, "rVV10's_term_within_the_whole_eV": -0.42, "bader_charges_e": {"net_on_the_adsorbate's_atoms": 0.02}, "dipole_of_the_free_adsorbate_debye": 0.0, "shift_of_the_vacuum_level_on_adsorption_eV": 0.0, "other_relaxed_structures": [{"binding": "No atom of it is within bonding distance of the surface, and it has no ordinary hydrogen bond.", "energy_from_the_same_zero_eV": -0.56}, {"binding": "No atom of it is within bonding distance of the surface. It accepts 1 hydrogen bond.", "energy_from_the_same_zero_eV": -0.55}], "structure": {"about": "In Å, from the slab's nearest atom, with z along the outward normal.", "cell_ang": [[12.857, 0.0, 0.0], [-2.052, 12.692, 0.0], [0.0, 0.0, 29.0]], "adsorbate": ["Si -0.92 -2.62 2.35", "Cl -2.20 -5.42 0.54", "Si -0.73 -4.91 1.84", "Cl 1.10 -5.39 1.09", "Cl -1.00 -5.97 3.56", "Cl -2.48 -1.80 1.33", "Cl -1.30 -2.42 4.34", "Cl 0.80 -1.57 1.97"], "nearest_atoms_of_the_slab": ["H 0.00 0.00 0.00", "H 0.87 -2.86 -0.45", "H -2.85 0.31 -0.43", "O -0.06 -2.94 -0.74", "O 3.73 -6.01 -0.77", "O -3.74 0.36 -0.79", "O -0.58 -7.28 -1.79", "H 3.57 -3.49 -0.28", "O -1.81 -3.91 -2.49", "O -4.33 -4.07 -1.78", "O -3.18 -7.38 -2.22", "O -0.57 0.66 -0.41", "O 3.19 -2.62 -0.45", "O 0.57 -4.91 -2.40", "H -5.55 -6.66 -0.28", "O -2.22 -8.99 -0.46", "O -3.15 -1.73 -2.34", "Si -1.87 -8.26 -1.87", "Si -0.26 -3.54 -2.24", "O -5.95 -5.80 -0.45"]}}, "orbital_levels_from_the_vacuum_eV": {"about": "A thin slab's edges differ from a thick crystal's, and may be those of either face. An empty level within 1.2 eV of the vacuum is left out.", "r²SCAN+rVV10": {"clean_slab_over_the_whole_zone": {"highest_filled": -8.31, "lowest_empty": -1.59}, "free_adsorbate": {"highest_filled": -7.79, "lowest_empty": -1.72}, "with_the_adsorbate_on_the_mesh": {"highest_filled": -7.93, "lowest_empty": -2.05, "shares_of_those_on_the_adsorbate": [0.96, 0.96]}}, "HSE06": {"clean_slab_over_the_whole_zone": {"highest_filled": -9.17, "lowest_empty": -1.4}, "free_adsorbate": {"highest_filled": -8.34, "lowest_empty": -1.53}, "with_the_adsorbate_on_the_mesh": {"highest_filled": -8.46, "lowest_empty": -1.8, "shares_of_those_on_the_adsorbate": [0.98, 0.95]}}}, "runs_below": "They are those on the slab with its adsorbate, and any that ran out of memory. The references' had like inputs, and are left out with their warnings. The first steps were stopped after six on purpose, which the DFT code can call a failure.", "run_times": ["relaxations with a learned potential, and not DFT (120 atoms): 42 s on one shared H100.", "search for poses with the learned potential PET-MAD-S 1.6.0 and D3 (120 atoms): 1,374 s on 16 vCPUs (AMD EPYC).", "r²SCAN+rVV10 first steps from several poses in the DFT code, 3 runs (120 atoms): 305 to 608 s each on 8 vCPUs (AMD EPYC).", "r²SCAN+rVV10 relaxation, 4 runs (120 atoms): 103 to 266 s each on 8 vCPUs (AMD EPYC).", "r²SCAN+rVV10 single point, 3 runs (120 atoms): 129 to 203 s each on 8 vCPUs (AMD EPYC).", "rev-vdW-DF2 and RPBE single points (120 atoms): 62 s on 8 vCPUs (AMD EPYC).", "HSE06 single point (120 atoms): 14 s on one H100.", "ωB97M-V single point (120 atoms): 25 s on one H200."]}